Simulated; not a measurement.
{"material": "amorphous Ge₃₄Te₄₀Se₂₆", "nominal_atomic_percent": {"Ge": 34.0, "Se": 26.0, "Te": 40.0}, "how_its_cells_were_made": "A learned potential (a NEP) cooled 6 melts of about 100 atoms (starting temperature 1200 K) at 0.7 K/ps, under 0.3 GPa, and another, PET-MAD, annealed them. VASP, in r²SCAN+rVV10 without spin, then relaxed each glass's atoms and volume at 0 K. The melts were cooled under a load, which was chosen to bring six trial glasses near their measured densities. So fast a quench leaves more disorder than a real glass has, and the composition may really crystallise or unmix.", "cell": "Number 5 of 6. One cell's values scatter about the glass's.", "atoms_in_the_cell": {"Ge": 34, "Se": 26, "Te": 40}, "structure": {"method": "A learned potential's quench, last relaxed in r²SCAN+rVV10 by our DFT code.", "cubic_cell_side_angstrom": 14.738, "positions_angstrom": {"Ge": [[14.13, 10.23, 8.86], [0.54, 12.27, 6.8], [14.39, 5.64, 3.8], [3.77, 12.76, 5.3], [5.94, 7.67, 10.72], [9.55, 13.53, 12.59], [6.2, 10.04, 2.61], [7.36, 13.71, 4.04], [10.55, 13.83, 1.17], [4.49, 7.09, 1.33], [9.73, 11.4, 3.63], [8.85, 6.02, 12.73], [3.12, 6.4, 8.2], [8.12, 0.44, 7.88], [3.14, 5.03, 0.94], [14.25, 6.4, 10.45], [10.69, 0.19, 5.82], [6.66, 6.14, 7.1], [13.6, 8.42, 0.87], [11.35, 3.2, 3.56], [2.47, 0.12, 11.19], [8.05, 2.46, 13.75], [3.99, 4.6, 5.23], [3.27, 13.7, 3.06], [1.4, 11.17, 12.88], [2.53, 2.49, 2.61], [13.15, 14.07, 12.27], [1.76, 7.39, 13.59], [10.26, 4.59, 0.38], [5.97, 13.63, 10.65], [10.82, 5.72, 6.14], [5.9, 1.35, 10.92], [7.9, 3.01, 5.35], [14.3, 2.37, 10.43]], "Se": [[8.41, 0.15, 14.26], [3.7, 1.8, 10.01], [2.65, 8.54, 0.75], [10.54, 5.44, 3.75], [2.93, 5.34, 13.3], [7.78, 2.06, 9.75], [8.02, 3.54, 1.09], [4.46, 3.08, 1.38], [8.4, 12.54, 2.0], [1.52, 11.36, 8.8], [9.45, 1.64, 3.95], [3.88, 6.55, 10.49], [10.87, 12.22, 14.04], [3.18, 2.39, 4.89], [1.5, 0.37, 2.32], [6.47, 13.33, 8.34], [14.36, 6.6, 14.27], [5.03, 8.0, 3.49], [6.46, 1.39, 6.23], [5.81, 2.59, 12.93], [3.75, 12.79, 11.08], [4.72, 4.46, 7.53], [10.96, 14.68, 11.08], [1.04, 4.07, 1.65], [1.77, 8.99, 11.83], [9.35, 12.78, 5.61]], "Te": [[1.1, 0.0, 6.27], [9.84, 8.08, 6.75], [1.89, 0.63, 13.67], [6.55, 5.17, 4.33], [10.05, 3.55, 12.48], [14.67, 7.78, 8.05], [12.06, 2.69, 1.18], [0.14, 14.54, 9.95], [9.81, 8.36, 9.6], [6.02, 11.46, 5.02], [12.09, 2.6, 9.13], [10.68, 10.99, 9.83], [11.8, 5.22, 9.98], [12.8, 11.64, 7.1], [9.36, 3.91, 7.35], [7.72, 5.83, 10.29], [6.48, 8.71, 13.06], [4.77, 8.31, 7.02], [10.9, 7.75, 12.67], [2.19, 6.44, 4.69], [7.49, 11.98, 11.94], [4.56, 13.88, 14.03], [14.01, 2.02, 13.0], [13.19, 2.65, 5.3], [13.43, 5.29, 6.51], [12.18, 11.87, 2.78], [1.09, 4.33, 9.66], [11.0, 8.28, 0.7], [14.07, 8.36, 3.46], [8.58, 9.1, 3.66], [3.66, 14.26, 7.39], [12.81, 14.14, 4.29], [6.75, 6.41, 14.58], [13.03, 10.6, 11.19], [14.24, 10.79, 14.72], [5.41, 14.57, 1.88], [6.07, 9.67, 9.05], [2.01, 10.79, 5.2], [2.52, 11.34, 2.28], [3.79, 11.16, 14.43]]}}, "density": {"method": "The volume that VASP's r²SCAN+rVV10 gave after the learned potential's quench.", "known_error": "It was about 4% under the measured density in 32 chalcogenide glasses and films.", "g_per_cm3": 4.99}, "thermal_conductivity": {"method": "Calculated by the harmonic theory of Allen and Feldman, in r²SCAN+rVV10 without spin, by our plane-wave PAW DFT code. That relaxed the cell's atoms again at its volume, to 0.003 eV/Å, and found its force constants by perturbation theory, at 300 eV and Γ. They were interpolated to 4×4×4 wavevectors, with the long-ranged forces of the Born charges. A mode's diffusivity sums its couplings to the others by the heat flux, and we gave that sum's delta function a Gaussian's standard deviation of 0.34 meV, which is four spacings of the lower half of the modes. The modes have Bose–Einstein statistics, and the structure is frozen at every temperature. Anharmonicity, the long free paths of sound waves, any electrons' heat and a film's interfaces are left out.", "known_error": "It usually reads low, and it failed its check on changes. For about 35 chalcogenide glasses and films at room temperature, it gave a median of about 0.75 of the measured value, and 0.6 to 1.15 for eight in ten. Most bulk selenides read about 0.7, as did Ge₂Sb₂Te₅, the best-measured film, while one laboratory's films and two Te-rich glasses mostly read high. It followed the changes among bulk Ge–Ga–Se glasses, but among like tellurides it did worse than assuming none. Other temperatures are unchecked, and many such glasses soften or crystallise below 600 K.", "cautions": ["Some of these results are doubtful; see the notes after them."], "at_300_k_w_per_m_k": 0.137, "along_x_y_and_z_at_300_k_w_per_m_k": [0.132, 0.135, 0.145], "by_temperature_w_per_m_k": {"100 K": 0.128, "150 K": 0.133, "200 K": 0.136, "250 K": 0.137, "300 K": 0.137, "400 K": 0.138, "500 K": 0.138, "600 K": 0.138}, "notes_on_the_results": {"cautions": ["In this cell, some interpolated modes away from Γ are imaginary, and are left out."]}}, "dielectric_response": {"method": "Perturbation theory in r²SCAN+rVV10 by our DFT code, on one shifted k-point, with the ions' part from the harmonic modes at Γ. One soft mode can dominate that part in a cell.", "known_error": "These weren't checked against measurements, and defect levels in a quenched cell's gap can inflate them. In 99 chalcogenide cells the electronic constant was a median 6% above that of a method in VASP, and the static one 9%. In this cell, the program warned that the k-points may be too few for this response.", "electronic_dielectric_constant": 13.1, "static_dielectric_constant": 28.1, "mean_born_charges_e": {"Ge": 2.22, "Se": -1.86, "Te": -0.68}}, "run_times": ["r²SCAN+rVV10 relaxation, perturbation theory with a field and Allen–Feldman sums in our DFT code (100 atoms): 1,171 s on 16 vCPUs (AMD EPYC)."]}